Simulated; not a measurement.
{"formula": "Sr2CaAs2", "space_group": "P-3m1", "property": "band gap", "method": {"name": "HSE06, without phonons or spin–orbit coupling, but for the values that name the coupling", "program": "dft", "known_error": "In our tests on 150 semiconductors to which it gave 1 to 4 eV, HSE06 missed the measured gap by 0.3 eV on average, and was up to about 1 eV too narrow in ionic ones."}, "values": {"band_gap_eV": 1.09, "gap_type": "indirect", "valence_top_at": "Γ", "conduction_bottom_at": "K", "least_direct_gap_eV": 1.23, "least_direct_gap_at": "Γ", "band_gap_with_spin_orbit_eV": 1.09}, "structure": {"cell": {"a": 5.145, "c": 6.673}, "sites": [["Sr", "2d", "1/3", "2/3", 0.3082], ["Ca", "1a", 0, 0, 0], ["As", "2d", "1/3", "2/3", 0.792]], "relaxed_in": "r²SCAN+rVV10", "starting_structure": "a guess, made by putting other elements into another crystal's structure, and relaxing or resizing it with learned potentials"}, "ground_state": {"method": "r²SCAN+rVV10", "program": "dft", "energy_above_hull_meV_per_atom": 80, "band_gap_eV": 0.8, "magnetic_order": "none"}, "notes_on_the_results": {"notes": ["Spin–orbit coupling doesn't change the gap in r²SCAN on this structure, and so is taken not to change HSE06's.", "The remaining notes are on the crystal's structure and ground state.", "Another structure of this formula, one from Alexandria in space group Ibam, lies 24 meV per atom below the crystal."]}, "run_times": {"this_property": ["HSE06 single point (5 atoms, 108 k-points): 8 s on 16 vCPUs (AMD EPYC).", "r²SCAN single point, 2 runs (5 atoms): 5 s (72 k-points) and 8 s (288 k-points) on 4 vCPUs (AMD EPYC).", "r²SCAN single point with band energies, 2 runs (5 atoms, 144 k-points): 9 s (bands at 8 k-points) and 12 s (bands at 99 k-points) on 4 vCPUs (AMD EPYC).", "r²SCAN+SOC single point with band energies (5 atoms, 108 k-points, with a search for the band edges over many further k-points): 7 s on 16 vCPUs (AMD EPYC).", "Together these used 6.3 vCPU-minutes.", "Of these, the runs added for a study of the band edges with spin–orbit coupling (methods run: r²SCAN, r²SCAN+SOC) used 4.1 vCPU-minutes.", "A calculation may also rest on runs that weren't added for it."]}}